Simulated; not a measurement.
{"formula": "BaSc2Se4", "space_group": "Pnma", "property": "relaxed structure and formation energy", "method": {"name": "r²SCAN+rVV10", "program": "dft"}, "notes": ["A learned potential took the relaxation's first steps, and DFT finished it. No distortion of lower symmetry was looked for, except any that an order of spins or orbitals brings, so the crystal may be unstable against one.", "The hull is built from a list of measured and predicted phases of these elements, in the same method. Most of those were relaxed by a learned potential and then loosely by DFT, which in a few left the potential's cell as it was.", "In our tests the cohesive energies of 22 transition metals missed by 0.4 eV per atom on average, and a compound carries its elements' errors in proportion.", "A label such as Sc1 counts that element's sites, in the structure's order.", "The formation energy is relative to bcc Ba, hcp Sc (ferromagnetic in r²SCAN+rVV10, unlike the real metal; the moments lower that metal by about 40 meV per Sc atom) and trigonal Se.", "Our list of phases has no other structure of this formula, so none was compared.", "The gap in r²SCAN+rVV10 is typically 20 to 30% too narrow, by our tests."], "structure": {"cell": {"a": 12.41, "b": 3.99, "c": 14.486}, "sites": [["Ba", "4c", 0.239, 0.25, 0.1679], ["Sc", "4c", 0.0604, 0.25, 0.3923], ["Sc", "4c", 0.0781, 0.25, 0.9015], ["Se", "4c", 0.0834, 0.25, 0.5748], ["Se", "4c", 0.2955, 0.25, 0.85], ["Se", "4c", 0.3797, 0.25, 0.5236], ["Se", "4c", 0.474, 0.25, 0.2837]], "relaxed_in": "r²SCAN+rVV10", "before_relaxation": {"source": "a calculated one from the Alexandria database", "space_group": "Pnma", "cell": {"a": 12.535, "b": 4.031, "c": 14.604}, "sites": [["Ba", "4c", 0.239, 0.25, 0.168], ["Sc", "4c", 0.0604, 0.25, 0.3922], ["Sc", "4c", 0.0777, 0.25, 0.9015], ["Se", "4c", 0.0824, 0.25, 0.5748], ["Se", "4c", 0.2956, 0.25, 0.8504], ["Se", "4c", 0.3802, 0.25, 0.5232], ["Se", "4c", 0.4738, 0.25, 0.2838]]}}, "values": {"formation_energy_eV_per_atom": -2.143, "energy_above_hull_meV_per_atom": 0, "cohesive_energy_eV_per_atom": 5.21, "band_gap_eV": 1.26, "gap_is_direct": true, "least_direct_gap_eV": 1.26, "density_g_per_cm3": 5.03, "volume_Å3_per_atom": 25.62, "magnetic_order": "none", "dimensions_of_bonding": 3, "is_polar": false, "nearest_neighbours_Å": {"Sc–Se": 2.66, "Ba–Se": 3.24}, "neighbours": {"Ba": "8 Se at 3.24 to 3.36 Å", "Sc1 and Sc2": "6 Se at 2.66 to 2.80 Å [ScSe₆ octahedron, angles 84 to 99°]", "Se1 and Se3": "3 Sc at 2.66 to 2.72 Å and 2 Ba at 3.24 to 3.27 Å", "Se2": "3 Sc (2 at 2.75 and 1 at 2.80 Å) and 2 Ba at 3.33 Å", "Se4": "3 Sc (2 at 2.70 and 1 at 2.77 Å) and 2 Ba at 3.36 Å"}, "shortest_distances_of_other_pairs_Å": {"Ba–Sc": 3.93, "Sc–Sc": 3.99, "Ba–Ba": 3.99}, "lowest_mixture_of_other_formulas": [{"formula": "Sc2Se3", "space_group": "Fddd", "share_of_atoms": 0.714, "formation_energy_eV_per_atom": -1.976, "structure_is_from": "the Materials Project"}, {"formula": "BaSe", "space_group": "Fm-3m", "share_of_atoms": 0.286, "formation_energy_eV_per_atom": -2.395, "structure_is_from": "the Materials Project"}], "energy_above_that_mixture_meV_per_atom": -48}, "notes_on_the_results": {"notes": ["Through its 8 Se, Ba shares faces with 2 Ba and 2 Sc, edges with 5 Sc, and corners with 2 Ba and 8 Sc. Through its 6 Se, Sc1 shares faces with 2 Ba, edges with 4 Sc, and corners with 6 Ba and 4 Sc (Sc–Se–Sc 125 to 132°). Through its 6 Se, Sc2 shares edges with 5 Ba and 4 Sc, and corners with 2 Ba and 4 Sc (Sc–Se–Sc 125 to 132°).", "The relaxed crystal is itself among the listed phases, one built by analogy with a form of BaLu₂Se₄.", "No moments survive from a start with parallel spins.", "The band gap is direct, at Γ."], "on_the_method": {"known_error": "On compounds with a large volume per atom in our tests, it missed measured formation enthalpies by 0.06 eV per atom and volumes by 1.7% on average. Its competing phases and elements may have used any of our builds. Put on one zero, their energies agreed within 0.13 meV per atom in nine of ten, but about one magnetic run in fifty ended in another state."}}, "run_times": {"relaxation_and_ground_state": ["The learned potential PET-MAD, first guess at the structure, which DFT may not use (28 atoms): 13 s on 4 vCPUs (AMD EPYC).", "r²SCAN+rVV10 single point, 2 runs (28 atoms): 14 s (56 k-points) and 15 s (12 k-points, spin-polarised) on 16 vCPUs (AMD EPYC).", "r²SCAN+rVV10 relaxation (28 atoms, 12 k-points, 5 steps): 16 s on 16 vCPUs (AMD EPYC).", "r²SCAN+rVV10 single point with band energies, 2 runs (28 atoms, 12 k-points): 12 s (bands at 4 k-points) and 26 s (bands at 45 k-points) on 16 vCPUs (AMD EPYC).", "Together these used 23 vCPU-minutes."]}}